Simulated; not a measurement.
{"formula": "Bi2P4O13", "space_group": "C2/c", "property": "lattice thermal conductivity", "of": {"temperature_K": 300}, "method": {"name": "the phonons' Boltzmann equation with three-phonon, four-phonon and isotope scattering, and wave-like tunnelling between branches, on forces from r²SCAN", "program": "The DFT code, phono3py 4.13 and FourPhonon 1.3, with our own scripts for the force constants", "known_error": "Our test against measurement left out runs that failed such a check."}, "notes": ["An element's sites are numbered in the order in which the structure lists them.", "Wavevectors q are in the reciprocal axes of the conventional cell.", "The vibrations are calculated without spin–orbit coupling, which can shift them with such heavy atoms.", "The remaining notes are on the crystal's structure and ground state.", "With spin–orbit coupling a gap in r²SCAN is usually too narrow, so it needn't be nearer the real one than the gap without."], "caution": "Some of these results are doubtful; see the notes after them.", "structure": {"cell": {"a": 12.035, "b": 6.906, "c": 13.291, "beta": 106.4}, "sites": [["Bi", "8f", 0.1963, -0.0003, 0.0597], ["P", "8f", 0.0105, 0.3569, 0.3632], ["P", "8f", 0.2303, 0.4942, 0.1592], ["O", "4e", 0, 0.267, 0.25], ["O", "8f", 0.0018, 0.1941, 0.4343], ["O", "8f", 0.0966, 0.4994, 0.1569], ["O", "8f", 0.112, 0.4926, 0.3935], ["O", "8f", 0.1999, 0.0061, 0.7272], ["O", "8f", 0.2476, 0.1802, 0.9025], ["O", "8f", 0.249, 0.3276, 0.5988]], "relaxed_in": "r²SCAN", "starting_structure": "a measured one from the Crystallography Open Database"}, "values": {"conductivity_W_per_m_K": null}, "ground_state": {"method": "r²SCAN", "program": "dft", "energy_above_hull_meV_per_atom": 0, "magnetic_order": "none"}, "notes_on_the_results": {"notes": ["The conductivity isn't settled, since the mesh of phonons is too coarse for it.", "The solution itself came to 1.25 W/(m K), as a mean over directions. That and the figures below may be far off, and count as no values. The force constants were fitted to the forces in 70 randomly displaced supercells, with Born charges found by perturbation theory with r²SCAN.", "By direction, the solution came to 1.19 W/(m K) along a, 1.48 along b and 1.12 along c, and its principal values are 1.04, 1.22 and 1.48. The lowest lies 24° from the normal to a and b.", "The heat capacity is 1.94 MJ/(m³ K). In displacements as large as classical thermal motion's, the cubic forces are 13% of the harmonic ones. The strongest bonds set that figure, which says little of a loosely held atom. Over all the modes, most of which carry little heat, the phonons' widths are on average 4.4% of their frequencies, and would be 2.7% without four-phonon scattering. Four-phonon collisions make 23% of the scattering of those that carry the heat.", "Half of the heat is carried by phonons below 43 cm⁻¹, and nine tenths below 247, in a spectrum that reaches 1264 and whose widest gap runs from 787 to 939. Half is carried by free paths of over 13 nm, in modes that hold 0.66% of the heat capacity. Half is carried by phonons that are faster than 2.2 km/s, and half by those that live longer than 4.3 ps. These medians follow whichever modes still carry the heat, so more scattering can raise them.", "By frequency, in steps of 50 cm⁻¹ from zero, the shares of the heat are 63, 16, 6, 3, 3, 2, 1, 0, 0 and 1%, with 5% above 500. By branch, counted from the lowest at each wavevector, the first 6 carry 24, 23, 13, 6, 6 and 1%, and the other 108 together 28%.", "These are the 8 modes with the largest shares of the heat on this mesh of 126 wavevectors, each with its number of equivalent wavevectors, its frequency, speed and lifetime, and their joint share: branch 1 at q = (0, 0, 1/3), ×2, 21 cm⁻¹, 2.8 km/s, 24 ps, 5.3%; branch 3 at q = (0, 1/7, 0), ×2, 35 cm⁻¹, 4.7 km/s, 13 ps, 5.3%; branch 1 at q = (0, 1/7, 0), ×2, 15 cm⁻¹, 2.2 km/s, 37 ps, 3.4%; branch 2 at q = (1/3, 1/7, 0), ×4, 37 cm⁻¹, 3.4 km/s, 5.7 ps, 3.0%; branch 2 at q = (0, 1/7, 0), ×2, 19 cm⁻¹, 2.6 km/s, 22 ps, 3.0%; branch 5 at q = (0, 1/7, 1/3), ×4, 50 cm⁻¹, 3.9 km/s, 4.4 ps, 3.0%; branch 1 at q = (0, 1/7, 1/3), ×4, 26 cm⁻¹, 2.4 km/s, 12 ps, 3.0%; branch 2 at q = (1/3, 1/7, −1/3), ×4, 38 cm⁻¹, 2.9 km/s, 7.4 ps, 2.8%. The modes nearest Γ also stand for the longer waves that the mesh misses, so their shares, and those of the lowest frequencies, depend on the mesh. The four-phonon rates are sampled at random, so the lifetime and share of a mode that is scattered mostly that way can be far off.", "It would be 26% higher without four-phonon scattering, the same with one isotope of each element, and the same by relaxation times, which treat every collision as resisting the flow. Tunnelling between modes gives 29% of it, or 0.36 W/(m K), which is left out of the shares of the heat above. Our own correction for the longest sound waves, which phono3py's mesh samples poorly, gives 13% of the conductivity. In grains of 100 nm, whose walls scatter every phonon, it is 1.09 W/(m K), or 87% as much. That includes 0.36 W/(m K) of tunnelling, which was calculated again with the walls' scattering added to the modes' widths. Of the heat in those grains, tunnelling aside, half is carried below 48 cm⁻¹ and nine tenths below 276, and the lowest three branches carry 53%. With tunnelling, the conductivity within such a grain is 1.07 W/(m K) along a, 1.27 along b and 1.00 along c. Tunnelling isn't calculated again for the mean values without four-phonon scattering and with one isotope of each element, but is held at 0.36 W/(m K).", "By the fitted force constants, the lowest optical mode at Γ is 49 cm⁻¹, with 92% of its kinetic energy on O (43% on O5 and 20% on O6); and the lowest mode of the waves that double the cell, at the zone-boundary point q = (1, 0, 0), is 29 cm⁻¹, moving the atoms mostly along b, with 77% of its kinetic energy on Bi and 17% on O. Under 40 cm⁻¹ the fit can be off by tens of cm⁻¹, and can hide a weak instability. A mode can be low because its atoms are heavy, so these shares needn't show which atom is held most loosely.", "At 300 K its phonons are strongly damped. Heat then also shifts their frequencies, which is left out, and can change the value by a third or more. The widths and the four-phonon share may be too high, and the conductivity too low, since the crystal has stiff bonds, with phonons up to 1264 cm⁻¹, and where such bonds swing, as in a molecular ion, this method can overstate four-phonon scattering.", "A separate calculation of its harmonic spectrum, by frozen waves, found no imaginary mode at its own wavevectors.", "The remaining notes are on the crystal's structure and ground state.", "Without spin–orbit coupling, a wide gap in r²SCAN of an oxide of Bi is typically within about 10% of the measured edge of absorption."]}, "run_times": {"this_property": ["Drawing of randomly displaced supercells: 5 s on 4 vCPUs (Intel Xeon).", "r²SCAN single point, 70 runs: from 7 s (114 atoms, 2 k-points) to 63 s (190 atoms, 6 k-points) on 16 vCPUs (AMD EPYC), summing to 22 min.", "r²SCAN single point, 4 runs (114 atoms, 1 k-point): 20 to 23 s each on 4 vCPUs (AMD EPYC), summing to 89 s.", "r²SCAN DFPT permittivity and Born charges with their ground state (38 atoms, 24 k-points, further k-points of its own for the field's response): 39 s on 16 vCPUs (AMD EPYC).", "phono3py and FourPhonon, phonon Boltzmann transport with three-phonon scattering and randomly sampled four-phonon processes, after a fit of force constants to given forces (38 atoms, 126 three-phonon q-points): 15 min on 16 vCPUs (AMD EPYC).", "Together these used 10 vCPU-hours."]}}